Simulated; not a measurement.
{"formula": "Ca3Au2Zn2As4", "space_group": "P-3m1", "property": "orbital make-up of the electronic states", "method": {"name": "r²SCAN, with Löwdin's projections of the states", "program": "our DFT code", "known_error": "In our tests on 61 crystals, our DFT code and VASP agreed within 0.05 eV on a centre and 1 point on a share nine times in ten, but another choice of orbitals often changes a share by 10 to 60% of itself, and typically moves a centre by 0.1 eV, or by 0.3 for an early metal's d and 0.7 for a metal's p."}, "notes": ["Our DFT code projects the states on free atoms' orbitals, made orthogonal by Löwdin's method, and our own script averages over energy, so counts and shares are approximate.", "A shell's centre is the mean energy of the middle 80% of its filled states, over all its element's atoms, and its marks are the means around their 10% and 90% points. Its count includes its share of the bonds, so a formally empty shell has one too.", "In our tests against measurement (in arXiv:1505.05245 and arXiv:2007.11150), r²SCAN put the d states of Zn and Cd 1.6 to 3.2 eV too high.", "Energies are from the Fermi level, and states are counted down to −12 eV, or −17 for Zn 3d, As 4s and As 4p. A shell may have gaps between its marks, so its centre is a mean and needn't be a level. Weight in a distant band can pull a mark far out, and the centre too.", "Densities of states are of both spins, and are converged to about 5%, except beside narrow peaks and in dips. Those at the Fermi level are averaged over about 0.1 eV, so beside a steep edge they take in its tail.", "The rest of the states lies in shells that aren't named, such as most elements' outer s, or in no orbital, as between the atoms. Most metals' empty p shells aren't projected on, so their neighbours' counts and shares take in part of that weight.", "The empty d shell of Ca is projected on for the shares, and not for the counts.", "The d shell of Ca is wide enough to take in part of the neighbours' states, so its weight at the Fermi level can be too high.", "These states are calculated without spin–orbit coupling, which would split Au 5d."], "caution": "The crystal's structure or ground state is in some doubt; see the notes after the results.", "values": {"filled_shells": {"Au 5d": {"electrons_per_atom": 9.6, "centre_eV": -5.53, "lower_mark_eV": -6.7, "upper_mark_eV": -3.7}, "Zn 3d": {"electrons_per_atom": 10.0, "centre_eV": -8.06, "lower_mark_eV": -8.2, "upper_mark_eV": -7.8}, "As 4s": {"electrons_per_atom": 1.8, "centre_eV": -11.7, "lower_mark_eV": -12.5, "upper_mark_eV": -6.6}, "As 4p": {"electrons_per_atom": 4.6, "centre_eV": -3.45, "lower_mark_eV": -6.6, "upper_mark_eV": -1.5}}, "states_at_the_fermi_level_per_eV_per_atom": 0.03, "mean_states_per_eV_per_atom_in_ranges_from_the_fermi_level": {"−1.5 to 0 eV": 0.15, "−0.3 to 0 eV": 0.052, "0 to 0.3 eV": 0.02, "0 to 1.5 eV": 0.31}, "shares_at_the_fermi_level_percent": {"As 4p": 38, "Ca 3d": 15, "Au 5d": 11, "As 4s": 4, "the rest": 31}, "states_at_the_fermi_level_per_eV_per_atom_of_its_element": {"Ca 3d": 0.016, "Au 5d": 0.018, "Zn 3d": 0.0, "As 4s": 0.004, "As 4p": 0.031}}, "structure": {"cell": {"a": 4.332, "c": 14.865}, "sites": [["Ca", "1a", 0, 0, 0], ["Ca", "2c", 0, 0, 0.2714], ["Au", "2d", "1/3", "2/3", 0.1365], ["Zn", "2d", "1/3", "2/3", 0.5621], ["As", "2d", "1/3", "2/3", 0.3901], ["As", "2d", "1/3", "2/3", 0.8646]], "relaxed_in": "r²SCAN", "starting_structure": "a calculated one, made by putting other elements into a structure from the Materials Project or the Crystallography Open Database and relaxing it with the learned potential PET-OMat"}, "ground_state": {"method": "r²SCAN", "program": "our DFT code", "energy_above_hull_meV_per_atom": 22, "magnetic_order": "none"}, "notes_on_the_results": {"notes": ["Within 1.5 eV of the Fermi level the density of states, per eV and atom and averaged over about 0.1 eV, is highest (0.79) at the lower end of that range. Within 1.5 eV of the Fermi level it is lowest (0.011) at +0.10 eV.", "The remaining notes are on the crystal's structure and ground state.", "The ground state's bands, in r²SCAN, touch or overlap only slightly, and that functional can close a real gap."]}, "run_times": {"this_property": ["Our DFT code, r²SCAN single point with density of states, 2 runs (11 atoms, 300 k-points, 1,620-point k-mesh for the density of states): 25 to 27 s each on 16 vCPUs (AMD EPYC).", "Of these, the runs added for the analysis of the shells (methods run: r²SCAN) used 7.2 vCPU-minutes.", "Of these, the runs added for the analysis of the Fermi level (methods run: r²SCAN) used 6.7 vCPU-minutes.", "A calculation may also rest on runs that weren't added for it."]}}